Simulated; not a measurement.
{"series": "Mg adatoms on metals' fcc (100) faces", "what_changes": "the substrate's metal", "about": "These values are gathered from the members' own records, and the series may have further members that aren't given here. A pair of members is compared in the methods that have both. The methods disagree on it if two put it in opposite orders, each by more than any stated margin, and it's otherwise too close to tell if one is within that margin. Signs are counted likewise. A percentage is null where the mean size is within the margin. Agreement between methods doesn't show that they're right.", "quantities": [{"quantity": "barrier for hopping, in the easiest direction, in eV", "methods_and_checks": ["Plane-wave PAW in the DFT code. Sites and paths were searched on a learned potential that was corrected to each member's first method, and were converged in every semilocal one, while any hybrid's values are single points. A barrier for hopping is the highest saddle on the lowest route that was found from the adatom's lowest site to a copy of it, less that site's energy. On flat faces, mostly of metals, r²SCAN+rVV10's barriers have a median error of 26% against 87 measurements, which misses our mark of 20%."], "members": [{"member": "Al(100)", "r²SCAN+rVV10": 0.452, "PBEsol": 0.447, "RPBE": 0.43}, {"member": "fcc Co(100)", "RPBE": 0.219, "r²SCAN+rVV10": 0.263}, {"member": "Ni(100)", "RPBE": 0.321, "r²SCAN+rVV10": 0.355}, {"member": "Cu(100)", "r²SCAN+rVV10": 0.281, "PBEsol": 0.282, "RPBE": 0.249}, {"member": "Rh(100)", "note": "Its own record lists a doubt.", "r²SCAN+rVV10": 0.538, "PBEsol": 0.524, "RPBE": 0.492}, {"member": "Pd(100)", "note": "Its own record lists a doubt.", "PBEsol": 0.643, "r²SCAN+rVV10": 0.648, "RPBE": 0.614}, {"member": "Ag(100)", "r²SCAN+rVV10": 0.359, "PBEsol": 0.392, "RPBE": 0.347}, {"member": "Ir(100)", "r²SCAN+rVV10": 0.661, "PBEsol": 0.63, "RPBE": 0.598}, {"member": "Pt(100)", "r²SCAN+rVV10": 0.8, "PBEsol": 0.763, "RPBE": 0.732}, {"member": "Au(100)", "r²SCAN+rVV10": 0.689, "PBEsol": 0.677, "RPBE": 0.636}], "agreement": {"margin": 0.02, "RPBE against r²SCAN+rVV10": {"on_each_member's_sign": {"agree": 10, "disagree": 0}, "on_each_pair's_order": {"agree": 42, "disagree": 0, "too_close_to_tell": 3}, "mean_difference": -0.0408, "mean_absolute_difference_as_percent_of_the_mean_size": 8.1, "mean_absolute_difference_in_changes_between_members_as_percent_of_their_mean_size": 9.3}, "PBEsol against r²SCAN+rVV10": {"on_each_member's_sign": {"agree": 8, "disagree": 0}, "on_each_pair's_order": {"agree": 27, "disagree": 0, "too_close_to_tell": 1}, "mean_difference": -0.00875, "mean_absolute_difference_as_percent_of_the_mean_size": 3.1, "mean_absolute_difference_in_changes_between_members_as_percent_of_their_mean_size": 11.4}}}, {"quantity": "barrier for exchange with a surface atom, in eV", "methods_and_checks": ["Plane-wave PAW in the DFT code. Sites and paths were searched on a learned potential that was corrected to each member's first method, and were converged in every semilocal one, while any hybrid's values are single points. In an exchange the adatom takes a surface atom's place, and that atom becomes the adatom. On flat faces, mostly of metals, r²SCAN+rVV10's barriers have a median error of 26% against 87 measurements, which misses our mark of 20%."], "members": [{"member": "Al(100)", "r²SCAN+rVV10": 0.369, "PBEsol": 0.35, "RPBE": 0.231}, {"member": "Pd(100)", "note": "Its own record lists a doubt.", "PBEsol": 1.154, "r²SCAN+rVV10": 1.117, "RPBE": 0.813}, {"member": "Ag(100)", "r²SCAN+rVV10": 0.611, "PBEsol": 0.639, "RPBE": 0.32}, {"member": "Pt(100)", "r²SCAN+rVV10": 1.018, "PBEsol": 1.104, "RPBE": 0.749}, {"member": "Au(100)", "r²SCAN+rVV10": 0.296, "PBEsol": 0.367, "RPBE": 0.115}], "agreement": {"margin": 0.02, "all methods": {"on_each_member's_sign": {"agree": 5, "disagree": 0}, "on_each_pair's_order": {"agree": 9, "disagree": 0, "too_close_to_tell": 1}}, "PBEsol against r²SCAN+rVV10": {"on_each_member's_sign": {"agree": 5, "disagree": 0}, "on_each_pair's_order": {"agree": 9, "disagree": 0, "too_close_to_tell": 1}, "mean_difference": 0.0406, "mean_absolute_difference_as_percent_of_the_mean_size": 7.1, "mean_absolute_difference_in_changes_between_members_as_percent_of_their_mean_size": 11.0}, "RPBE against r²SCAN+rVV10": {"on_each_member's_sign": {"agree": 5, "disagree": 0}, "on_each_pair's_order": {"agree": 10, "disagree": 0}, "mean_difference": -0.237, "mean_absolute_difference_as_percent_of_the_mean_size": 34.7, "mean_absolute_difference_in_changes_between_members_as_percent_of_their_mean_size": 19.3}}}, {"quantity": "adsorption energy, in eV", "methods_and_checks": ["Plane-wave PAW in the DFT code. Sites and paths were searched on a learned potential that was corrected to each member's first method, and were converged in every semilocal one, while any hybrid's values are single points. An adsorption energy is from the clean slab and the free atom, and is negative where the atom binds. Against 26 measured adsorption energies of metal atoms, nearly all on metals, r²SCAN+rVV10's median error is 26% (0.53 eV; always guessing the measured median gives 15%), and it binds too strongly in 21. That misses our mark of 10%."], "members": [{"member": "Al(100)", "r²SCAN+rVV10": -1.487, "PBEsol": -1.452, "RPBE": -1.095}, {"member": "fcc Co(100)", "RPBE": -1.563, "r²SCAN+rVV10": -2.016}, {"member": "Ni(100)", "RPBE": -1.946, "r²SCAN+rVV10": -2.679}, {"member": "Cu(100)", "r²SCAN+rVV10": -2.045, "PBEsol": -1.972, "RPBE": -1.34}, {"member": "Rh(100)", "note": "Its own record lists a doubt.", "r²SCAN+rVV10": -3.331, "PBEsol": -3.18, "RPBE": -2.5}, {"member": "Pd(100)", "note": "Its own record lists a doubt.", "PBEsol": -3.363, "r²SCAN+rVV10": -3.404, "RPBE": -2.632}, {"member": "Ag(100)", "r²SCAN+rVV10": -1.701, "PBEsol": -1.734, "RPBE": -1.115}, {"member": "Ir(100)", "r²SCAN+rVV10": -3.911, "PBEsol": -3.652, "RPBE": -2.985}, {"member": "Pt(100)", "r²SCAN+rVV10": -4.188, "PBEsol": -3.94, "RPBE": -3.25}, {"member": "Au(100)", "r²SCAN+rVV10": -2.766, "PBEsol": -2.692, "RPBE": -2.034}], "agreement": {"margin": 0.02, "all methods": {"on_each_member's_sign": {"agree": 10, "disagree": 0}, "on_each_pair's_order": {"agree": 43, "disagree": 1, "too_close_to_tell": 1}}, "RPBE against r²SCAN+rVV10": {"on_each_member's_sign": {"agree": 10, "disagree": 0}, "on_each_pair's_order": {"agree": 43, "disagree": 1, "too_close_to_tell": 1}, "mean_difference": 0.707, "mean_absolute_difference_as_percent_of_the_mean_size": 25.7, "mean_absolute_difference_in_changes_between_members_as_percent_of_their_mean_size": 19.1}, "PBEsol against r²SCAN+rVV10": {"on_each_member's_sign": {"agree": 8, "disagree": 0}, "on_each_pair's_order": {"agree": 28, "disagree": 0}, "mean_difference": 0.106, "mean_absolute_difference_as_percent_of_the_mean_size": 4.0, "mean_absolute_difference_in_changes_between_members_as_percent_of_their_mean_size": 9.9}}}]}